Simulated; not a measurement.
{"formula": "NiSBr", "space_group": "Pmmn", "property": "electric field gradients and quadrupole couplings", "method": {"name": "r²SCAN+rVV10", "program": "our DFT code", "known_error": "In our tests on 74 crystals, none a known magnet or with a U, 83 quadrupole couplings lay typically 10% from the measured ones, but small ones can be far off, and in four salts with nearly degenerate d orbitals Fe's Mössbauer splittings were mostly 1.6 to 3 times too large."}, "notes": ["The gradients are for atoms at rest. Vzz is the tensor's principal value of largest size. A coupling is the size of eQVzz/h, for the isotope's tabulated quadrupole moment Q (Stone, IAEA, INDC(NDS)-0833, 2021).", "The gradient at Ni is less sure than the known error says. In our repeats of gradients over 0.3 × 10²¹ V/m² that passed our other checks, our DFT code's and VASP's sizes differed by over a quarter at 17 of 48 sites of Ni and 12 of 44 of Ir, against 4% of all others.", "The gradients are those of the magnetic state, whose order, uneven filling of the orbitals or slight distortion can give a site a gradient or an asymmetry that the structure's symmetry forbids. Where it makes a site's atoms differ, the largest is given. An NQR line leaves out the hyperfine field of that order, which would split it.", "The remaining notes are on the crystal's structure and ground state.", "Without a U, r²SCAN+rVV10 can turn an insulating oxide or halide with moments into a metal.", "r²SCAN+rVV10 can give a metal moments that are too large, or that the real one lacks, and can choose the wrong order."], "caution": "Some of these results are doubtful; see the notes after them.", "values": {"sites": {"Ni": {"Vzz_1e21_V_per_m2": -5.66, "asymmetry": 0.06, "isotope": "61Ni", "quadrupole_coupling_size_MHz": 22.2, "highest_NQR_line_MHz": 11.1}, "S": {"Vzz_1e21_V_per_m2": -3.08, "asymmetry": 0.88, "isotope": "33S", "quadrupole_coupling_size_MHz": 5.16, "highest_NQR_line_MHz": 2.9}, "Br": {"Vzz_1e21_V_per_m2": -33.4, "asymmetry": 0.3, "Vzz_axis": "along b", "isotope": "79Br", "quadrupole_coupling_size_MHz": 249, "highest_NQR_line_MHz": 127}}}, "structure": {"origin_choice": 2, "cell": {"a": 3.345, "b": 4.759, "c": 7.498}, "sites": [["Ni", "2a", 0.25, 0.25, 0.117], ["S", "2b", 0.25, 0.75, 0.0808], ["Br", "2b", 0.25, 0.75, 0.6545]], "relaxed_in": "r²SCAN+rVV10", "starting_structure": "a calculated one, made by putting other elements into a structure from the Materials Project or the Crystallography Open Database and relaxing it with the learned potential PET-OMat"}, "ground_state": {"method": "r²SCAN+rVV10", "program": "our DFT code", "energy_above_hull_meV_per_atom": 138, "magnetic_order": "antiferromagnetic"}, "notes_on_the_results": {"notes": ["By Löwdin's projections, Br's p orbital along the axis of Vzz holds 1.95 electrons, and the two across it 1.68 each on average. These counts move charge from anions to cations, so they compare only between sites with like neighbours, and to about 0.03 electron. In our tests such counts followed large changes of a gradient, but not always those of about 10%.", "At Ni and S, a coarser mesh of k-points may change the gradient by up to a quarter, or by 0.04 × 10²¹ V/m² where it is small.", "Where the asymmetry is near 1, Vzz's sign and axis say little."]}, "run_times": {"this_property": ["Our DFT code, r²SCAN+rVV10 single point with electric field gradients, 2 runs (12 atoms, spin-polarised): 48 s (384 k-points) and 94 s (780 k-points) on 16 vCPUs.", "Our DFT code, r²SCAN+rVV10 single point (12 atoms, 384 k-points, spin-polarised): 50 s on 16 vCPUs (Intel Xeon).", "Together these used 51 vCPU-minutes."]}}